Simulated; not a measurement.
{"material": "V₂Ga₅ on Ga₂AsSb(001)", "family": "metallic compounds on III–V and II–VI semiconductors", "design": {"semiconductor": "Ga2AsSb", "face": "(001)", "contact": "V2Ga5"}, "name": "V₂Ga₅ on Ga₂AsSb(001)", "semiconductor": "Ga2AsSb", "semiconductor_face": "(001)", "contact": "V2Ga5", "contact_structure": "relaxed from COD 9008112", "contact_space_group": "P4/mbm", "spin": "none, so any magnetic order is left out", "terminating_element": null, "segregated_element": null, "method": "Periodic cells of alternating semiconductor and contact, each with two interfaces and its own orientation of the contact, which takes the strain. The learned potential PET-MAD chose each cell's endings and arrangement. Our DFT code then relaxed all but the semiconductor's middle in r²SCAN (PAW, 480 eV). A barrier joins r²SCAN's Fermi level to the bulk's HSE06 band edges through the electrostatic potential in that middle, with spin–orbit coupling in the valence edge. It and the interface energy are means of the cell's two interfaces. The interface energy is against the bulk semiconductor and the strained contact, whose strain energy is the learned potential's, at the chemical potentials given, which are in the middle of any range that is left free, and against the pure element for any added atoms. That with no reservoir has each cell at the potentials that favour it least, of those that the two crystals allow with the difference between the two mixed elements held as given. A relaxation has settled once its forces are under 0.12 eV/Å and the next step promises under 0.03 eV, or once they are under 0.35 eV/Å and two steps have gained under 0.03 eV.", "check_against_measurements": {"summary": "This method failed its comparison with measurements on such contacts. Against 47 published barriers of cleanly laid contacts on III–V crystals, nearly all pure metals and two on an antimony-covered face, it was 0.30 eV off (root mean square), and 0.19 eV too low on average. The difference between two contacts on one crystal was 0.22 eV off, which is worse than the 0.17 eV of predicting none, though the difference between two semiconductors under one metal did beat that. These compounds, the ordered alloys and interface energies are unchecked. So these values are this method's, and aren't known to be a real contact's.", "properties": {}}, "notes": ["arsenic's chemical potential is against its layers as r²SCAN relaxed them, which lie much further apart than in grey arsenic", "every interface is clean and at 0 K; the search lets the outer 3 to 4 Å of each crystal mix, which for a reactive metal can take up most or all of the contact, as that may be only 11 Å thick", "the search is short and can miss the lowest arrangement, and the barriers have no image lowering or band bending", "the k-mesh is shifted to leave out the zone's centre, so states at a band's very edge aren't sampled; a negative barrier means that the Fermi level lies in the band, and its size is rough", "VASP supplied the band edges' small steps from the k-mesh to the true extrema, and the spin–orbit shift", "the two mixed elements' chemical potentials differ as the energies of formation of GaAs and GaSb do, or as nearly as the contact allows", "Ga₂AsSb is an ordered crystal, which stands for the alloy with equal parts", "a parent compound's calculated gap is 0.2 to 0.4 eV too narrow, so this crystal's is probably narrower than the real alloy's"], "caution": "Some of these results are doubtful; see the notes after them.", "electron_barrier_eV": 0.19, "hole_barrier_eV": 0.22, "hse06_band_gap_eV": 0.41, "interface_energy_J_per_m2": 0.92, "interface_energy_with_no_reservoir_J_per_m2": 1.07, "values_are": "means over the cells", "cells_without_a_result": 0, "barrier_standard_error_eV": 0.1, "barrier_standard_error_is": "from the 0.14 eV by which such a contact's cells usually scatter", "chemical_potentials_against_the_elements_eV": {"Ga": -0.19, "As": -0.64, "Sb": -0.21, "V": -0.47}, "cells": [{"contact_face": "(110)", "contact_strains_percent": [4.9, -0.5], "area_angstrom2": 104.6, "formula": "As24Ga120Sb24V26", "electron_barrier_eV": 0.2, "hole_barrier_eV": 0.21, "interface_energy_J_per_m2": 0.93, "rough_electron_barriers_at_the_semiconductors_upper_and_lower_faces_from_the_field_in_its_middle_eV": [0.02, 0.38], "k_mesh": [4, 2, 1], "largest_force_eV_per_angstrom": 0.119, "relaxation_settled": true, "thickest_mixed_layer_angstrom": 0.0, "contact_atoms": 98, "contact_atoms_over_3.6_angstrom_from_the_semiconductors": 69, "structure_from_the_learned_potential": {"lattice_angstrom": [[8.351, 0.0, 0.0], [0.0, 12.527, 0.0], [2.928, -0.018, 38.976]], "species": ["Ga", "Ga", "V", "V", "Ga", "Ga", "Ga", "Ga", "V", "V", "V", "V", "Ga", "Ga", "Ga", "Ga", "Ga", "Ga", "V", "Ga", "Ga", "V", "Ga", "Ga", "Ga", "Ga", "Ga", "Ga", "Ga", "Ga", "Ga", "Ga", "Sb", "Sb", "Sb", "Sb", "Sb", "Sb", "Ga", "Ga", "Ga", "Ga", "Ga", "Ga", "As", "As", "As", "As", "As", "As", "Ga", "Ga", "Ga", "Ga", "Ga", "Ga", "Sb", "Sb", "Sb", "Sb", "Sb", "Sb", "Ga", "Ga", "Ga", "Ga", "Ga", "Ga", "As", "As", "As", "As", "As", "As", "Ga", "Ga", "Ga", "Ga", "Ga", "Ga", "Sb", "Sb", "Sb", "Sb", "Sb", "Sb", "Ga", "Ga", "Ga", "Ga", "Ga", "Ga", "As", "As", "As", "As", "As", "As", "Ga", "Ga", "Ga", "Ga", "Ga", "Ga", "Sb", "Sb", "Sb", "Sb", "Sb", "Sb", "Ga", "Ga", "Ga", "Ga", "Ga", "Ga", "As", "As", "As", "As", "As", "As", "Ga", "Ga", "Ga", "Ga", "Ga", "Ga", "Ga", "Ga", "Ga", "Ga", "V", "V", "V", "Ga", "Ga", "V", "V", "V", "Ga", "Ga", "Ga", "Ga", "Ga", "Ga", "Ga", "Ga", "Ga", "Ga", "Ga", "Ga", "Ga", "Ga", "Ga", "Ga", "Ga", "Ga", "V", "V", "V", "V", "V", "V", "Ga", "Ga", "Ga", "Ga", "Ga", "Ga", "Ga", "Ga", "Ga", "Ga", "Ga", "Ga", "V", "V", "V", "V", "V", "V", "Ga", "Ga", "Ga", "Ga", "Ga", "Ga", "Ga", "Ga", "Ga", "Ga", "Ga", "Ga"], "cartesian_positions_angstrom": [[8.244, 0.006, -16.016], [8.212, 6.267, -15.959], [6.864, 8.506, -15.988], [6.863, 4.03, -15.989], [5.454, 0.009, -15.836], [2.643, 0.007, -15.834], [5.449, 6.266, -15.744], [2.661, 6.267, -15.719], [1.231, 8.493, -15.945], [1.23, 4.043, -15.948], [4.047, 8.557, -15.739], [4.044, 3.979, -15.74], [8.231, 10.301, -14.526], [8.233, 2.234, -14.523], [5.561, 10.388, -14.388], [5.568, 2.151, -14.38], [2.563, 10.384, -14.374], [2.56, 2.152, -14.371], [7.006, 12.532, -13.799], [8.197, 4.911, -13.754], [8.203, 7.626, -13.752], [1.117, 12.531, -13.778], [5.468, 4.628, -13.611], [5.479, 7.906, -13.614], [2.571, 7.909, -13.561], [2.565, 4.621, -13.557], [6.349, 6.263, -11.908], [6.242, 11.135, -11.814], [6.248, 1.395, -11.808], [2.041, 1.397, -11.817], [2.034, 11.139, -11.816], [2.225, 6.268, -11.738], [4.146, 2.034, -10.336], [4.142, 10.503, -10.337], [8.322, 10.434, -10.305], [8.328, 2.102, -10.305], [0.057, 6.27, -10.238], [4.293, 6.27, -10.161], [8.335, 12.532, -8.698], [4.186, 4.14, -8.676], [4.185, 8.4, -8.678], [8.349, 8.379, -8.662], [8.35, 4.158, -8.663], [4.162, 0.005, -8.651], [6.26, 0.004, -7.292], [6.266, 4.148, -7.28], [6.264, 8.387, -7.28], [2.066, 12.531, -7.294], [2.095, 4.156, -7.292], [2.094, 8.379, -7.292], [6.265, 10.466, -5.905], [6.265, 2.07, -5.905], [6.258, 6.268, -5.923], [2.086, 10.461, -5.91], [2.086, 2.074, -5.91], [2.093, 6.268, -5.925], [0.0, 10.439, -4.326], [8.351, 2.088, -4.326], [0.0, 6.264, -4.326], [4.176, 10.439, -4.326], [4.176, 2.088, -4.326], [4.176, 6.264, -4.326], [0.0, 0.0, -2.748], [8.351, 4.176, -2.748], [8.351, 8.351, -2.748], [4.176, 12.527, -2.748], [4.176, 4.176, -2.748], [4.176, 8.351, -2.748], [6.264, 0.0, -1.374], [6.264, 4.176, -1.374], [6.264, 8.351, -1.374], [2.088, 12.527, -1.374], [2.088, 4.176, -1.374], [2.088, 8.351, -1.374], [6.264, 10.439, 0.0], [6.264, 2.088, 0.0], [6.264, 6.264, 0.0], [2.088, 10.439, 0.0], [2.088, 2.088, 0.0], [2.088, 6.264, 0.0], [0.0, 10.439, 1.579], [8.351, 2.088, 1.579], [0.0, 6.264, 1.579], [4.176, 10.439, 1.579], [4.176, 2.088, 1.579], [4.176, 6.264, 1.579], [0.0, 0.0, 3.158], [8.351, 4.176, 3.158], [8.351, 8.351, 3.158], [4.176, 12.527, 3.158], [4.176, 4.176, 3.158], [4.176, 8.351, 3.158], [6.264, 0.0, 4.531], [6.264, 4.176, 4.531], [6.264, 8.351, 4.531], [2.088, 12.527, 4.531], [2.088, 4.176, 4.531], [2.088, 8.351, 4.531], [6.255, 10.43, 5.886], [6.257, 2.099, 5.885], [6.301, 6.264, 5.938], [2.091, 10.43, 5.886], [2.092, 2.099, 5.886], [2.051, 6.264, 5.936], [4.174, 2.091, 7.457], [4.172, 10.426, 7.458], [4.176, 6.26, 7.465], [8.348, 10.341, 7.468], [8.349, 2.176, 7.47], [0.002, 6.258, 7.677], [-0.008, -0.006, 8.84], [4.166, -0.003, 9.03], [4.178, 4.183, 9.025], [4.179, 8.337, 9.029], [0.004, 8.389, 9.293], [0.004, 4.128, 9.296], [6.325, 12.518, 10.291], [2.005, 12.51, 10.291], [6.097, 4.035, 10.556], [6.101, 8.468, 10.559], [2.262, 4.026, 10.559], [2.258, 8.473, 10.561], [2.793, 1.919, 11.744], [5.578, 10.573, 11.746], [5.567, 1.931, 11.751], [2.796, 10.576, 11.749], [0.001, 2.176, 12.332], [0.003, 10.326, 12.336], [5.637, 4.94, 12.801], [2.73, 4.94, 12.8], [5.623, 7.575, 12.809], [2.731, 7.571, 12.806], [7.016, -0.01, 12.844], [1.342, -0.011, 12.844], [4.19, 12.512, 12.898], [0.0, 7.905, 13.04], [0.004, 4.598, 13.043], [4.183, 6.247, 14.504], [7.038, 6.253, 14.597], [1.319, 6.253, 14.593], [2.767, 1.425, 14.592], [2.775, 11.074, 14.592], [5.601, 1.424, 14.601], [5.609, 11.08, 14.603], [0.007, 1.36, 14.771], [0.015, 11.144, 14.774], [2.767, 8.478, 15.359], [0.01, 8.486, 15.567], [5.605, 8.478, 15.37], [2.774, 4.026, 15.357], [0.015, 4.021, 15.57], [5.609, 4.028, 15.37], [2.819, 12.515, 16.844], [0.011, 12.516, 16.955], [5.559, 12.515, 16.863], [2.8, 6.255, 16.796], [-0.003, 6.255, 16.888], [5.58, 6.256, 16.807], [1.421, 2.222, 16.879], [6.943, 2.222, 16.895], [4.186, 2.241, 16.804], [1.42, 10.282, 16.881], [6.943, 10.282, 16.897], [4.185, 10.261, 16.806], [2.808, 4.041, 18.245], [0.011, 4.025, 18.338], [5.574, 4.042, 18.281], [2.81, 8.465, 18.253], [0.015, 8.481, 18.344], [5.577, 8.464, 18.291], [2.813, 11.073, 19.046], [0.005, 11.057, 19.105], [5.592, 11.072, 19.078], [2.817, 1.433, 19.045], [0.01, 1.449, 19.105], [5.595, 1.433, 19.079], [1.41, 6.251, 19.066], [6.951, 6.251, 19.122], [4.193, 6.252, 19.046], [1.409, -0.011, 20.815], [6.975, -0.013, 20.938], [4.199, -0.012, 20.799], [2.815, 4.813, 20.826], [-0.0, 4.846, 20.929], [5.593, 4.844, 20.934], [2.808, 7.688, 20.827], [-0.007, 7.656, 20.93], [5.588, 7.656, 20.936], [2.807, 2.228, 21.587], [0.013, 2.206, 21.702], [5.586, 2.209, 21.702], [2.811, 10.273, 21.589], [0.02, 10.296, 21.703], [5.591, 10.292, 21.703]]}, "structure_relaxed_in_r2scan": {"lattice_angstrom": [[8.351, 0.0, 0.0], [0.0, 12.527, 0.0], [2.884, -0.016, 38.977]], "species": ["Ga", "Ga", "V", "V", "Ga", "Ga", "Ga", "Ga", "V", "V", "V", "V", "Ga", "Ga", "Ga", "Ga", "Ga", "Ga", "V", "Ga", "Ga", "V", "Ga", "Ga", "Ga", "Ga", "Ga", "Ga", "Ga", "Ga", "Ga", "Ga", "Sb", "Sb", "Sb", "Sb", "Sb", "Sb", "Ga", "Ga", "Ga", "Ga", "Ga", "Ga", "As", "As", "As", "As", "As", "As", "Ga", "Ga", "Ga", "Ga", "Ga", "Ga", "Sb", "Sb", "Sb", "Sb", "Sb", "Sb", "Ga", "Ga", "Ga", "Ga", "Ga", "Ga", "As", "As", "As", "As", "As", "As", "Ga", "Ga", "Ga", "Ga", "Ga", "Ga", "Sb", "Sb", "Sb", "Sb", "Sb", "Sb", "Ga", "Ga", "Ga", "Ga", "Ga", "Ga", "As", "As", "As", "As", "As", "As", "Ga", "Ga", "Ga", "Ga", "Ga", "Ga", "Sb", "Sb", "Sb", "Sb", "Sb", "Sb", "Ga", "Ga", "Ga", "Ga", "Ga", "Ga", "As", "As", "As", "As", "As", "As", "Ga", "Ga", "Ga", "Ga", "Ga", "Ga", "Ga", "Ga", "Ga", "Ga", "V", "V", "V", "Ga", "Ga", "V", "V", "V", "Ga", "Ga", "Ga", "Ga", "Ga", "Ga", "Ga", "Ga", "Ga", "Ga", "Ga", "Ga", "Ga", "Ga", "Ga", "Ga", "Ga", "Ga", "V", "V", "V", "V", "V", "V", "Ga", "Ga", "Ga", "Ga", "Ga", "Ga", "Ga", "Ga", "Ga", "Ga", "Ga", "Ga", "V", "V", "V", "V", "V", "V", "Ga", "Ga", "Ga", "Ga", "Ga", "Ga", "Ga", "Ga", "Ga", "Ga", "Ga", "Ga"], "cartesian_positions_angstrom": [[8.272, 0.005, -16.004], [8.256, 6.268, -16.007], [6.882, 8.516, -15.953], [6.882, 4.02, -15.953], [5.485, 0.005, -15.813], [2.681, 0.004, -15.811], [5.458, 6.268, -15.697], [2.708, 6.268, -15.695], [1.291, 8.515, -15.948], [1.291, 4.021, -15.948], [4.087, 8.564, -15.81], [4.087, 3.972, -15.811], [8.262, 10.302, -14.496], [8.262, 2.234, -14.496], [5.561, 10.387, -14.354], [5.561, 2.149, -14.353], [2.614, 10.389, -14.353], [2.614, 2.147, -14.353], [7.021, 12.531, -13.775], [8.257, 4.928, -13.809], [8.257, 7.608, -13.809], [1.154, 12.531, -13.755], [5.545, 4.608, -13.603], [5.545, 7.927, -13.604], [2.627, 7.938, -13.592], [2.628, 4.598, -13.592], [6.172, 6.268, -11.817], [6.213, 11.122, -11.809], [6.212, 1.412, -11.808], [2.084, 1.407, -11.812], [2.084, 11.128, -11.812], [2.174, 6.268, -11.788], [4.148, 2.034, -10.298], [4.148, 10.5, -10.3], [8.329, 10.406, -10.352], [8.329, 2.126, -10.352], [-0.007, 6.266, -10.282], [4.18, 6.267, -10.11], [8.333, 12.53, -8.744], [4.165, 4.126, -8.652], [4.166, 8.408, -8.653], [8.344, 8.371, -8.684], [8.344, 4.162, -8.684], [4.16, 0.003, -8.627], [6.273, 0.002, -7.295], [6.262, 4.151, -7.288], [6.262, 8.38, -7.288], [2.05, 12.529, -7.296], [2.075, 4.153, -7.286], [2.075, 8.378, -7.286], [6.269, 10.456, -5.908], [6.269, 2.074, -5.909], [6.257, 6.265, -5.925], [2.079, 10.456, -5.909], [2.079, 2.074, -5.909], [2.091, 6.265, -5.923], [0.0, 10.439, -4.326], [8.351, 2.088, -4.326], [0.0, 6.264, -4.326], [4.176, 10.439, -4.326], [4.176, 2.088, -4.326], [4.176, 6.264, -4.326], [0.0, 0.0, -2.748], [8.351, 4.176, -2.748], [8.351, 8.351, -2.748], [4.176, 12.527, -2.748], [4.176, 4.176, -2.748], [4.176, 8.351, -2.748], [6.264, 0.0, -1.374], [6.264, 4.176, -1.374], [6.264, 8.351, -1.374], [2.088, 12.527, -1.374], [2.088, 4.176, -1.374], [2.088, 8.351, -1.374], [6.264, 10.439, 0.0], [6.264, 2.088, 0.0], [6.264, 6.264, 0.0], [2.088, 10.439, 0.0], [2.088, 2.088, 0.0], [2.088, 6.264, 0.0], [0.0, 10.439, 1.579], [8.351, 2.088, 1.579], [0.0, 6.264, 1.579], [4.176, 10.439, 1.579], [4.176, 2.088, 1.579], [4.176, 6.264, 1.579], [0.0, 0.0, 3.158], [8.351, 4.176, 3.158], [8.351, 8.351, 3.158], [4.176, 12.527, 3.158], [4.176, 4.176, 3.158], [4.176, 8.351, 3.158], [6.264, 0.0, 4.531], [6.264, 4.176, 4.531], [6.264, 8.351, 4.531], [2.088, 12.527, 4.531], [2.088, 4.176, 4.531], [2.088, 8.351, 4.531], [6.261, 10.423, 5.887], [6.261, 2.104, 5.887], [6.311, 6.263, 5.95], [2.094, 10.423, 5.888], [2.094, 2.103, 5.888], [2.045, 6.263, 5.951], [4.179, 2.088, 7.445], [4.179, 10.43, 7.446], [4.179, 6.259, 7.47], [8.353, 10.342, 7.465], [8.354, 2.179, 7.464], [0.002, 6.26, 7.708], [0.004, -0.003, 8.836], [4.185, -0.005, 9.019], [4.182, 4.172, 9.012], [4.182, 8.345, 9.012], [0.005, 8.413, 9.3], [0.005, 4.105, 9.3], [6.346, 12.52, 10.247], [2.02, 12.52, 10.242], [6.092, 4.004, 10.559], [6.092, 8.507, 10.56], [2.272, 4.003, 10.557], [2.272, 8.508, 10.558], [2.796, 1.872, 11.721], [5.565, 10.637, 11.726], [5.565, 1.874, 11.727], [2.796, 10.638, 11.721], [0.006, 2.185, 12.366], [0.006, 10.322, 12.366], [5.665, 4.949, 12.793], [2.696, 4.951, 12.789], [5.664, 7.564, 12.796], [2.696, 7.56, 12.792], [7.01, -0.01, 12.851], [1.35, -0.01, 12.843], [4.183, 12.517, 12.996], [0.005, 7.909, 13.068], [0.005, 4.597, 13.067], [4.185, 6.252, 14.462], [7.034, 6.252, 14.586], [1.333, 6.252, 14.582], [2.765, 1.472, 14.606], [2.766, 11.032, 14.605], [5.594, 1.468, 14.616], [5.594, 11.035, 14.615], [0.004, 1.373, 14.792], [0.005, 11.131, 14.792], [2.778, 8.48, 15.385], [-0.001, 8.504, 15.578], [5.589, 8.482, 15.39], [2.779, 4.026, 15.385], [-0.001, 4.001, 15.576], [5.588, 4.024, 15.391], [2.816, 12.516, 16.816], [0.006, 12.516, 16.946], [5.545, 12.516, 16.84], [2.801, 6.253, 16.83], [0.003, 6.252, 16.897], [5.57, 6.253, 16.826], [1.437, 2.237, 16.907], [6.923, 2.237, 16.929], [4.186, 2.263, 16.864], [1.436, 10.269, 16.908], [6.924, 10.268, 16.93], [4.186, 10.242, 16.864], [2.791, 4.052, 18.266], [0.008, 4.032, 18.327], [5.573, 4.051, 18.29], [2.791, 8.453, 18.266], [0.009, 8.472, 18.328], [5.573, 8.454, 18.291], [2.8, 11.076, 19.057], [-0.006, 11.064, 19.101], [5.583, 11.084, 19.084], [2.8, 1.429, 19.057], [-0.006, 1.44, 19.101], [5.583, 1.421, 19.084], [1.396, 6.252, 19.103], [6.955, 6.252, 19.133], [4.202, 6.252, 19.066], [1.396, -0.011, 20.82], [6.97, -0.012, 20.946], [4.201, -0.012, 20.809], [2.799, 4.787, 20.829], [-0.015, 4.857, 20.936], [5.598, 4.858, 20.936], [2.799, 7.717, 20.829], [-0.015, 7.647, 20.936], [5.598, 7.646, 20.936], [2.796, 2.213, 21.606], [0.015, 2.186, 21.717], [5.575, 2.187, 21.717], [2.796, 10.292, 21.606], [0.015, 10.319, 21.717], [5.575, 10.317, 21.717]]}}, {"contact_face": "(100)", "contact_strains_percent": [4.9, -6.2], "area_angstrom2": 69.7, "formula": "As15Ga83Sb17V24", "electron_barrier_eV": 0.17, "hole_barrier_eV": 0.24, "interface_energy_J_per_m2": 0.92, "k_mesh": [4, 4, 1], "largest_force_eV_per_angstrom": 0.061, "relaxation_settled": true, "thickest_mixed_layer_angstrom": 0.0, "contact_atoms": 79, "contact_atoms_over_3.6_angstrom_from_the_semiconductors": 59, "structure_from_the_learned_potential": {"lattice_angstrom": [[8.351, 0.0, 0.0], [0.0, 8.351, 0.0], [-3.6, -0.477, 39.689]], "species": ["V", "V", "V", "Ga", "Ga", "Ga", "Ga", "Ga", "Ga", "V", "V", "V", "Ga", "Ga", "As", "Sb", "Sb", "Sb", "Sb", "Ga", "Ga", "Ga", "Ga", "As", "As", "As", "As", "Ga", "Ga", "Ga", "Ga", "Sb", "Sb", "Sb", "Sb", "Ga", "Ga", "Ga", "Ga", "As", "As", "As", "As", "Ga", "Ga", "Ga", "Ga", "Sb", "Sb", "Sb", "Sb", "Ga", "Ga", "Ga", "Ga", "As", "As", "As", "As", "Ga", "Ga", "Ga", "Ga", "Sb", "Sb", "Sb", "Sb", "Ga", "Ga", "Ga", "Ga", "As", "As", "Sb", "Ga", "Ga", "V", "V", "V", "Ga", "Ga", "Ga", "Ga", "Ga", "Ga", "V", "V", "V", "Ga", "Ga", "Ga", "Ga", "Ga", "Ga", "Ga", "Ga", "Ga", "V", "V", "V", "Ga", "Ga", "Ga", "Ga", "Ga", "Ga", "V", "V", "V", "Ga", "Ga", "Ga", "Ga", "Ga", "Ga", "Ga", "Ga", "Ga", "V", "V", "V", "Ga", "Ga", "Ga", "Ga", "Ga", "Ga", "V", "V", "V", "Ga", "Ga", "Ga", "Ga", "Ga", "Ga", "Ga", "Ga", "Ga"], "cartesian_positions_angstrom": [[2.09, 2.039, -14.227], [7.624, 2.046, -14.238], [4.913, 2.046, -14.239], [6.273, 8.263, -13.817], [3.483, 8.348, -13.476], [0.711, 8.346, -13.479], [3.474, 4.042, -13.166], [0.713, 4.044, -13.166], [6.272, 4.082, -13.128], [4.836, 6.233, -12.929], [7.698, 6.235, -12.93], [2.092, 6.243, -12.744], [2.086, 1.982, -11.763], [6.261, 1.708, -11.733], [6.266, 7.443, -11.322], [3.713, 6.254, -10.414], [0.467, 6.261, -10.413], [4.164, 2.089, -10.153], [0.008, 2.095, -10.156], [4.139, 4.24, -8.673], [0.039, 4.246, -8.676], [0.07, 8.301, -8.668], [4.112, 8.293, -8.668], [6.266, 8.3, -7.356], [6.265, 4.239, -7.336], [2.09, -0.003, -7.228], [2.089, 4.19, -7.25], [6.264, 6.281, -5.911], [6.264, 2.079, -5.964], [2.088, 6.27, -5.877], [2.088, 2.094, -5.885], [8.351, 6.264, -4.326], [0.0, 2.088, -4.326], [4.176, 6.264, -4.326], [4.176, 2.088, -4.326], [0.0, 0.0, -2.748], [0.0, 4.176, -2.748], [4.176, 0.0, -2.748], [4.176, 4.176, -2.748], [6.264, 8.351, -1.374], [6.264, 4.176, -1.374], [2.088, 0.0, -1.374], [2.088, 4.176, -1.374], [6.264, 6.264, 0.0], [6.264, 2.088, 0.0], [2.088, 6.264, 0.0], [2.088, 2.088, 0.0], [8.351, 6.264, 1.579], [0.0, 2.088, 1.579], [4.176, 6.264, 1.579], [4.176, 2.088, 1.579], [0.0, 0.0, 3.158], [0.0, 4.176, 3.158], [4.176, 0.0, 3.158], [4.176, 4.176, 3.158], [6.264, 8.351, 4.531], [6.264, 4.176, 4.531], [2.088, 0.0, 4.531], [2.088, 4.176, 4.531], [6.399, 6.251, 5.91], [6.35, 2.099, 5.959], [1.977, 6.298, 5.86], [2.04, 2.053, 5.912], [4.155, 6.133, 7.231], [4.159, 2.065, 7.462], [0.046, 6.545, 7.645], [0.059, 2.03, 7.701], [0.639, 4.309, 8.852], [4.035, 8.193, 8.763], [3.49, 4.173, 8.822], [-0.048, 0.232, 9.838], [5.757, 7.642, 10.389], [2.391, 7.525, 10.425], [5.449, 4.77, 10.782], [2.45, 4.969, 11.004], [-0.151, 4.62, 11.128], [4.049, 0.301, 12.147], [1.227, 0.338, 12.204], [6.908, 0.321, 12.201], [2.669, 2.48, 12.323], [5.443, 2.434, 12.346], [8.245, 2.463, 12.421], [8.246, 6.634, 12.868], [2.671, 6.692, 13.098], [5.456, 6.687, 13.053], [4.063, 4.547, 13.32], [6.818, 4.535, 13.368], [1.287, 4.54, 13.381], [5.453, 0.548, 14.452], [2.671, 0.565, 14.446], [8.239, 0.532, 14.479], [5.438, 3.064, 14.95], [2.684, 3.068, 14.954], [8.232, 3.078, 14.987], [5.449, 5.579, 15.502], [2.664, 5.58, 15.513], [8.228, 5.614, 15.464], [4.057, 1.593, 16.579], [1.275, 1.592, 16.589], [6.835, 1.591, 16.589], [5.449, 7.782, 16.883], [2.672, 7.786, 16.88], [8.235, 7.783, 16.891], [5.45, 3.62, 17.528], [2.666, 3.621, 17.526], [8.234, 3.625, 17.532], [4.055, 5.764, 17.856], [1.269, 5.767, 17.859], [6.836, 5.764, 17.864], [5.456, 1.42, 18.925], [2.673, 1.42, 18.918], [8.239, 1.424, 18.926], [5.449, 7.247, 19.455], [2.664, 7.252, 19.446], [8.23, 7.249, 19.455], [5.46, 4.727, 19.988], [2.673, 4.732, 19.977], [8.237, 4.727, 19.988], [4.056, 0.378, 21.042], [1.272, 0.377, 21.044], [6.84, 0.378, 21.049], [5.455, 2.527, 21.371], [2.667, 2.537, 21.344], [8.23, 2.527, 21.372], [5.448, 6.712, 22.034], [2.67, 6.705, 22.01], [8.243, 6.712, 22.034], [4.055, 4.562, 22.321], [1.274, 4.562, 22.321], [6.84, 4.576, 22.356], [5.454, 0.525, 23.435], [2.669, 0.577, 23.366], [8.237, 0.525, 23.437], [5.447, 3.082, 23.92], [2.671, 3.084, 23.92], [8.246, 3.082, 23.92], [5.492, 5.635, 24.525], [2.669, 5.583, 24.479], [8.197, 5.637, 24.525]]}, "structure_relaxed_in_r2scan": {"lattice_angstrom": [[8.351, 0.0, 0.0], [0.0, 8.351, 0.0], [-3.596, -0.504, 39.7]], "species": ["V", "V", "V", "Ga", "Ga", "Ga", "Ga", "Ga", "Ga", "V", "V", "V", "Ga", "Ga", "As", "Sb", "Sb", "Sb", "Sb", "Ga", "Ga", "Ga", "Ga", "As", "As", "As", "As", "Ga", "Ga", "Ga", "Ga", "Sb", "Sb", "Sb", "Sb", "Ga", "Ga", "Ga", "Ga", "As", "As", "As", "As", "Ga", "Ga", "Ga", "Ga", "Sb", "Sb", "Sb", "Sb", "Ga", "Ga", "Ga", "Ga", "As", "As", "As", "As", "Ga", "Ga", "Ga", "Ga", "Sb", "Sb", "Sb", "Sb", "Ga", "Ga", "Ga", "Ga", "As", "As", "Sb", "Ga", "Ga", "V", "V", "V", "Ga", "Ga", "Ga", "Ga", "Ga", "Ga", "V", "V", "V", "Ga", "Ga", "Ga", "Ga", "Ga", "Ga", "Ga", "Ga", "Ga", "V", "V", "V", "Ga", "Ga", "Ga", "Ga", "Ga", "Ga", "V", "V", "V", "Ga", "Ga", "Ga", "Ga", "Ga", "Ga", "Ga", "Ga", "Ga", "V", "V", "V", "Ga", "Ga", "Ga", "Ga", "Ga", "Ga", "V", "V", "V", "Ga", "Ga", "Ga", "Ga", "Ga", "Ga", "Ga", "Ga", "Ga"], "cartesian_positions_angstrom": [[2.091, 2.021, -14.277], [7.62, 2.033, -14.253], [4.913, 2.032, -14.253], [6.266, 8.259, -13.751], [3.482, 8.344, -13.505], [0.7, 8.343, -13.507], [3.461, 4.025, -13.149], [0.721, 4.025, -13.149], [6.266, 4.054, -13.107], [4.821, 6.211, -12.905], [7.71, 6.212, -12.906], [2.09, 6.233, -12.792], [2.089, 1.946, -11.796], [6.265, 1.679, -11.745], [6.266, 7.394, -11.233], [3.675, 6.28, -10.402], [0.503, 6.282, -10.403], [4.167, 2.086, -10.186], [0.012, 2.087, -10.186], [4.155, 4.25, -8.702], [0.023, 4.251, -8.703], [0.066, 8.304, -8.668], [4.112, 8.303, -8.668], [6.264, 8.304, -7.341], [6.265, 4.236, -7.335], [2.089, 0.004, -7.22], [2.088, 4.182, -7.28], [6.263, 6.276, -5.905], [6.263, 2.082, -5.962], [2.088, 6.254, -5.889], [2.088, 2.105, -5.889], [8.351, 6.264, -4.326], [0.0, 2.088, -4.326], [4.176, 6.264, -4.326], [4.176, 2.088, -4.326], [0.0, 0.0, -2.748], [0.0, 4.176, -2.748], [4.176, 0.0, -2.748], [4.176, 4.176, -2.748], [6.264, 8.351, -1.374], [6.264, 4.176, -1.374], [2.088, 0.0, -1.374], [2.088, 4.176, -1.374], [6.264, 6.264, 0.0], [6.264, 2.088, 0.0], [2.088, 6.264, 0.0], [2.088, 2.088, 0.0], [8.351, 6.264, 1.579], [0.0, 2.088, 1.579], [4.176, 6.264, 1.579], [4.176, 2.088, 1.579], [0.0, 0.0, 3.158], [0.0, 4.176, 3.158], [4.176, 0.0, 3.158], [4.176, 4.176, 3.158], [6.264, 8.351, 4.531], [6.264, 4.176, 4.531], [2.088, 0.0, 4.531], [2.088, 4.176, 4.531], [6.394, 6.248, 5.915], [6.345, 2.099, 5.958], [1.978, 6.304, 5.867], [2.026, 2.046, 5.928], [4.156, 6.076, 7.23], [4.163, 2.091, 7.46], [0.03, 6.52, 7.657], [0.025, 1.989, 7.695], [0.63, 4.268, 8.858], [4.041, 8.181, 8.672], [3.361, 4.159, 8.84], [-0.058, 0.156, 9.821], [5.703, 7.678, 10.397], [2.452, 7.592, 10.41], [5.448, 4.804, 10.787], [2.541, 5.106, 11.089], [-0.084, 4.661, 11.152], [4.049, 0.323, 12.189], [1.247, 0.362, 12.213], [6.919, 0.347, 12.198], [2.676, 2.52, 12.338], [5.442, 2.469, 12.32], [8.252, 2.486, 12.419], [8.244, 6.677, 12.91], [2.687, 6.749, 13.213], [5.484, 6.719, 13.116], [4.079, 4.606, 13.377], [6.838, 4.57, 13.378], [1.323, 4.592, 13.395], [5.46, 0.552, 14.465], [2.678, 0.576, 14.482], [8.242, 0.524, 14.491], [5.449, 3.044, 14.935], [2.69, 3.06, 14.965], [8.251, 3.059, 14.97], [5.462, 5.555, 15.538], [2.671, 5.568, 15.554], [8.236, 5.586, 15.5], [4.069, 1.576, 16.601], [1.285, 1.572, 16.601], [6.848, 1.567, 16.588], [5.455, 7.769, 16.894], [2.679, 7.772, 16.892], [8.238, 7.768, 16.912], [5.459, 3.6, 17.528], [2.675, 3.602, 17.537], [8.235, 3.603, 17.53], [4.068, 5.74, 17.882], [1.274, 5.739, 17.88], [6.846, 5.738, 17.878], [5.461, 1.41, 18.928], [2.673, 1.409, 18.924], [8.238, 1.414, 18.929], [5.459, 7.247, 19.464], [2.668, 7.25, 19.453], [8.237, 7.246, 19.468], [5.453, 4.732, 20.002], [2.67, 4.741, 19.994], [8.238, 4.727, 19.998], [4.059, 0.406, 21.035], [1.285, 0.404, 21.039], [6.849, 0.404, 21.046], [5.452, 2.542, 21.384], [2.671, 2.55, 21.383], [8.242, 2.543, 21.383], [5.449, 6.724, 22.027], [2.671, 6.718, 22.007], [8.245, 6.723, 22.028], [4.058, 4.585, 22.345], [1.285, 4.585, 22.347], [6.846, 4.587, 22.354], [5.445, 0.52, 23.427], [2.67, 0.576, 23.382], [8.246, 0.521, 23.427], [5.447, 3.085, 23.938], [2.671, 3.096, 23.962], [8.246, 3.085, 23.938], [5.482, 5.624, 24.53], [2.67, 5.576, 24.514], [8.209, 5.622, 24.532]]}}], "notes_on_the_results": {"notes": ["at electron barriers under 0.19 eV the Fermi level is inside r²SCAN's own conduction band, whose electrons may hold the barrier up", "the search could add or remove atoms at the chemical potentials given, as if from a reservoir, and the interface energy includes what that gained; had the two crystals been their only source, with pure elements left over or the alloy's proportions shifted, the same cells would give 1.07 J/m², or less if those elements reacted in turn", "along (001) this ordered alloy is a stack of pure planes, and the search tried only three of each face's four endings, so which parent compound's layer meets the contact, and a surplus of up to a plane, may come from that limit or from only a slight preference"]}, "run_times": ["structure search with the learned potential PET-MAD, 3 runs (139 to 250 atoms): 921 to 2,694 s each on 16 vCPUs (AMD EPYC).", "r²SCAN relaxation in our DFT code (194 atoms): 255 s on 60 vCPUs (Intel Xeon).", "r²SCAN single point in our DFT code (194 atoms): 598 s on 60 vCPUs (AMD EPYC).", "r²SCAN relaxation in our DFT code (139 atoms): 183 s on 16 vCPUs (AMD EPYC).", "r²SCAN single point in our DFT code (139 atoms): 218 s on 60 vCPUs (AMD EPYC)."]}